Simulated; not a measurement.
{"formula": "La5Zn4Ge", "space_group": "P4/mmm", "property": "relaxed structure and formation energy", "method": {"name": "r²SCAN", "program": "dft", "known_error": "On alloys and other crystals with few anions or none in our tests, it missed measured formation enthalpies by 0.05 eV per atom and volumes by 1.5% on average. Its competing phases and elements may have used any of our builds. Put on one zero, their energies agreed within 0.13 meV per atom in nine of ten, but about one magnetic run in fifty ended in another state."}, "notes": ["A learned potential took the relaxation's first steps, and DFT finished it. No distortion of lower symmetry was looked for, except any that an order of spins or orbitals brings, so the crystal may be unstable against one.", "The hull is built from a list of measured and predicted phases of these elements, in the same method. Most of those were relaxed by a learned potential and then loosely by DFT, which in a few left the potential's cell as it was.", "The states at the Fermi level are averaged over about 0.1 eV.", "A label such as La1 counts that element's sites, in the structure's order.", "The formation energy is relative to double hcp La, hcp Zn and diamond Ge.", "Our list of phases has no other structure of this formula, so none was compared."], "values": {"formation_energy_eV_per_atom": -0.414, "energy_above_hull_meV_per_atom": 72, "cohesive_energy_eV_per_atom": 3.36, "band_gap_eV": 0.0, "states_at_fermi_level_per_eV_per_atom": 0.93, "unenhanced_sommerfeld_coefficient_mJ_per_K2_per_mol_of_atoms": 2.2, "density_g_per_cm3": 6.42, "volume_Å3_per_atom": 26.63, "magnetic_order": "none", "dimensions_of_bonding": 3, "is_polar": false, "nearest_neighbours_Å": {"La–Ge": 3.15, "La–Zn": 3.23}, "neighbours": {"La1": "8 Zn at 3.29 Å and 6 La (2 at 3.67 and 4 at 3.83 Å)", "La2": "8 Zn (4 at 3.23 and 4 at 3.25 Å) and 6 La (1 at 3.67, 1 at 3.79 and 4 at 3.83 Å)", "La3": "4 Ge at 3.15 Å, 6 La (1 at 3.24, 1 at 3.79 and 4 at 3.83 Å) and 4 Zn at 3.38 Å", "Zn1": "8 La (4 at 3.25 and 4 at 3.29 Å)", "Zn2": "8 La (4 at 3.23 and 4 at 3.38 Å)", "Ge": "8 La at 3.15 Å [cube]"}, "shortest_distances_of_other_pairs_Å": {"Zn–Zn": 3.57, "Zn–Ge": 3.65, "Ge–Ge": 3.83}, "lowest_mixture_of_other_formulas": [{"formula": "LaZn", "space_group": "Pm-3m", "share_of_atoms": 0.667, "formation_energy_eV_per_atom": -0.329, "structure_is_from": "the Materials Project"}, {"formula": "La4Ge3", "space_group": "I-43d", "share_of_atoms": 0.233, "formation_energy_eV_per_atom": -0.974, "structure_is_by_analogy": true}, {"formula": "LaZn2", "space_group": "Imma", "share_of_atoms": 0.1, "formation_energy_eV_per_atom": -0.4, "structure_is_from": "the Materials Project"}], "energy_above_that_mixture_meV_per_atom": 72}, "structure": {"cell": {"a": 3.828, "c": 18.171}, "sites": [["La", "1a", 0, 0, 0], ["La", "2g", 0, 0, 0.202], ["La", "2g", 0, 0, 0.4108], ["Zn", "2h", 0.5, 0.5, 0.1028], ["Zn", "2h", 0.5, 0.5, 0.2992], ["Ge", "1d", 0.5, 0.5, 0.5]], "relaxed_in": "r²SCAN", "before_relaxation": {"source": "a calculated one from the Alexandria database", "space_group": "P4/mmm", "cell": {"a": 3.743, "c": 18.966}, "sites": [["La", "1a", 0, 0, 0], ["La", "2g", 0, 0, 0.2001], ["La", "2g", 0, 0, 0.4005], ["Zn", "2h", 0.5, 0.5, 0.1003], ["Zn", "2h", 0.5, 0.5, 0.2951], ["Ge", "1d", 0.5, 0.5, 0.5]]}}, "notes_on_the_results": {"notes": ["No lower state came from starting with parallel or opposed spins."]}, "run_times": {"relaxation_and_ground_state": ["The learned potential PET-MAD, first guess at the structure, which DFT may not use (10 atoms): 11 s on 4 vCPUs (Intel Xeon).", "r²SCAN single point, 13 runs (10 atoms): from 9 s (200 k-points, light settings) to 43 s (36 k-points, spin-polarised) on 4 vCPUs (AMD EPYC), summing to 5.2 min.", "r²SCAN single point, 7 runs (20 atoms, spin-polarised, light settings): from 10 s (100 k-points) to 28 s (128 k-points) on 16 vCPUs (AMD EPYC), summing to 2.0 min.", "r²SCAN relaxation (10 atoms, 144 k-points, 6 steps): 12 s on 16 vCPUs (AMD EPYC).", "r²SCAN single point with band energies (10 atoms, 200 k-points, bands at 111 k-points): 13 s on 16 vCPUs (AMD EPYC).", "Together these used 61 vCPU-minutes."]}}